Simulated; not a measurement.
{"formula": "BaMg5Sb4", "space_group": "P-3m1", "property": "Seebeck coefficient against doping and temperature", "of": {"carriers": "holes"}, "method": {"name": "Boltzmann equation at a constant relaxation time, on r²SCAN's bands with spin–orbit coupling and without rVV10", "program": "The DFT code and BoltzTraP2 26.3.1", "known_error": "In our tests on 18 doped crystals with gaps under 1 eV in r²SCAN, it missed 76 measured coefficients by 24 μV/K in the median, and nine in ten by under 100. Our checks add no k-points between the lines that a note describes, so a value can occasionally be off by several times what they show, above all where many bands cross near an edge, as in a supercell."}, "notes": ["Each mass is that of one parabolic band with as many holes and the same conductivity or Seebeck coefficient. Those are of the holes alone, and count the undoped crystal's own among them.", "The values without an axis are for grains of all orientations side by side.", "While one sign of carrier conducts, the coefficient depends on how the relaxation time changes with energy, and not on its length. The second set of values has scattering in proportion to the density of states, which in doped crystals missed measurements by more, nearly always falling short, and sometimes had the wrong sign.", "Doping only moves the Fermi level in the static crystal's bands, which is crude at 10²¹ per cm³. Phonon drag and polarons are left out, and whether the crystal can be so doped or so heated isn't calculated.", "The remaining notes are on the crystal's structure and ground state.", "Without spin–orbit coupling, a narrow gap in r²SCAN+rVV10 of a compound of Sb, Te, Hg or Tl can be too wide as well as too narrow.", "With spin–orbit coupling a gap in r²SCAN+rVV10 is usually too narrow, so it needn't be nearer the real one than the gap without."], "caution": "Some of these results are doubtful; see the notes after them.", "structure": {"cell": {"a": 4.663, "c": 15.392}, "sites": [["Ba", "1a", 0, 0, 0], ["Mg", "1b", 0, 0, 0.5], ["Mg", "2d", "1/3", "2/3", 0.2043], ["Mg", "2d", "1/3", "2/3", 0.6674], ["Sb", "2d", "1/3", "2/3", 0.3939], ["Sb", "2d", "1/3", "2/3", 0.8554]], "relaxed_in": "r²SCAN+rVV10", "starting_structure": "a calculated one, made by putting other elements into a structure from the Materials Project or the Crystallography Open Database and relaxing it with the learned potential PET-OMat"}, "values": {"net_doping_per_cm3": [1e+18, 1e+19, 1e+20, 1e+21], "seebeck_coefficient_microvolt_per_K": {"300 K": [364, 183, 76, 19], "600 K": [459, 296, 144, 45], "900 K": [-36, 319, 195, 73]}, "seebeck_coefficient_with_scattering_by_density_of_states_microvolt_per_K": {"300 K": [293, 114, 15, -11], "600 K": [387, 204, 57, -6], "900 K": [130, 249, 101, 4]}, "seebeck_coefficient_by_axis_microvolt_per_K": {"a": {"300 K": [377, 200, 100, 29], "600 K": [461, 330, 172, 60], "900 K": [-189, 314, 225, 92]}, "c": {"300 K": [358, 174, 58, -2], "600 K": [457, 273, 118, 14], "900 K": [244, 323, 164, 35]}}, "conductivity_over_relaxation_time_1e18_per_ohm_m_s": {"300 K": [0.083, 0.76, 5.1, 27], "600 K": [0.063, 0.58, 4.7, 27], "900 K": [0.21, 0.51, 4.2, 25]}, "conductivity_over_relaxation_time_by_axis_1e18_per_ohm_m_s": {"a": {"300 K": [0.04, 0.37, 3.4, 27], "600 K": [0.037, 0.35, 3.4, 27], "900 K": [0.21, 0.37, 3.2, 26]}, "c": {"300 K": [0.17, 1.5, 8.5, 28], "600 K": [0.11, 1.1, 7.4, 26], "900 K": [0.23, 0.79, 6.0, 24]}}, "undoped_seebeck_coefficient_microvolt_per_K": {"300 K": -80, "600 K": -152, "900 K": -164}, "undoped_seebeck_coefficient_with_scattering_by_density_of_states_microvolt_per_K": {"300 K": 597, "600 K": 183, "900 K": 37}, "undoped_seebeck_coefficient_by_axis_microvolt_per_K": {"a": {"300 K": -613, "600 K": -388, "900 K": -299}, "c": {"300 K": 660, "600 K": 284, "900 K": 155}}, "undoped_conductivity_over_relaxation_time_1e18_per_ohm_m_s": {"300 K": 1.9e-05, "600 K": 0.017, "900 K": 0.22}, "undoped_conductivity_over_relaxation_time_by_axis_1e18_per_ohm_m_s": {"a": {"300 K": 1.7e-05, "600 K": 0.017, "900 K": 0.23}, "c": {"300 K": 2.4e-05, "600 K": 0.018, "900 K": 0.2}}, "undoped_carriers_of_each_sign_per_cm3": {"300 K": 110000000000000.0, "600 K": 1.2e+17, "900 K": 1.8e+18}, "fermi_level_below_the_valence_band_top_eV": {"300 K": [-0.04, 0.03, 0.15, 0.43], "600 K": [-0.16, -0.03, 0.12, 0.42], "900 K": [-0.24, -0.12, 0.08, 0.4]}, "conductivity_mass_in_electron_masses": {"300 K": [0.34, 0.37, 0.55, 1.0], "600 K": [0.47, 0.48, 0.6, 1.1], "900 K": [0.59, 0.6, 0.68, 1.1]}, "seebeck_mass_in_electron_masses": {"300 K": [0.36, 0.38, 0.57, 0.62], "600 K": [0.48, 0.49, 0.62, 0.75], "900 K": [0.59, 0.59, 0.66, 0.84]}, "highest_power_factor_over_relaxation_time_1e10_W_per_m_K2_s": {"300 K": 3.4, "600 K": 10, "900 K": 18}, "doping_at_that_power_factor_per_cm3": {"300 K": 2e+20, "600 K": 2e+20, "900 K": 3e+20}, "seebeck_coefficient_at_that_power_factor_microvolt_per_K": {"300 K": 60, "600 K": 111, "900 K": 139}, "with_a_coefficient_of_at_least_100_microvolt_per_K": {"highest_power_factor_over_relaxation_time_1e10_W_per_m_K2_s": {"300 K": 2.7}, "doping_at_that_power_factor_per_cm3": {"300 K": 3e+19}, "seebeck_coefficient_at_that_power_factor_microvolt_per_K": {"300 K": 126}}, "gap_of_these_bands_eV": 0.59}, "ground_state": {"method": "r²SCAN+rVV10", "program": "dft", "energy_above_hull_meV_per_atom": 12, "magnetic_order": "none"}, "notes_on_the_results": {"notes": ["The undoped crystal's own electrons and holes change the coefficient by 10 μV/K or more up to 10¹⁸ per cm³ at 600 K and up to 10¹⁹ at 900 K, and the second set's often at heavier doping and lower temperature too. Those values, of which some even have their sign reversed, hang on the gap, and on giving electrons and holes the same relaxation time. r²SCAN usually makes a gap too narrow. HSE06 gives these bands a gap of 0.65 eV.", "The bands have a gap of 0.59 eV, against a gap of 0.74 eV without spin–orbit coupling.", "The sums count the calculated bands' states within 1.2 eV of the band edges, with BoltzTraP2's limit on the Fermi function's argument (fd._FD_XMAX) set to 60. For the second set, our script finds the mean squared velocity at each energy in bins of 0.005 meV, on up to eight randomly shifted k-meshes.", "BoltzTraP2 interpolated the bands from 282 k-points that symmetry leaves distinct, and misses further points near the edges by about 1 meV. The crystal's lattice planes lie up to 15.4 Å apart, so each k-point near a band edge was put on a line of 12 across the zone, at right angles to those planes. As a check, the sums were repeated with lines of half as many, and with a Fourier series that is smoother from one line to the next, each time with other random shifts. That changes the given tables of Seebeck coefficients and conductivities by 5% or less, with a coefficient's size taken as at least 86 μV/K and at most 500.", "The undoped values hang on the gap, and the coefficient above all on the assumption that electrons and holes have the same relaxation time. At 300, 600 and 900 K the two sets disagree even in its sign, so the bands alone don't settle it. At 300 K they hold only for a perfect crystal, since a real one's defects can outnumber so few carriers.", "The highest power factor is sought among the dopings of 10¹⁷ to 10²¹ per cm³ that give the coefficient the carriers' own sign, and leave the Fermi level within 0.5 eV of the gap. At 300 K its coefficient is under 100 μV/K in size, so the carriers' own conduction of heat would leave a poor thermoelectric."]}, "run_times": {"this_property": ["r²SCAN single point, 2 runs (10 atoms): 4 s (36 k-points) and 7 s (192 k-points) on 4 vCPUs (AMD EPYC).", "r²SCAN single point with band energies (10 atoms, 98 k-points, bands at 69 k-points): 10 s on 16 vCPUs (Intel Xeon).", "r²SCAN single point with band energies, 2 runs (10 atoms, 98 k-points): 8 s (bands at 15 k-points) and 10 s (bands at 26 k-points) on 4 vCPUs (AMD EPYC).", "r²SCAN+SOC single point with band energies, 3 runs (10 atoms, 98 k-points): from 16 s (bands at 25 k-points) to 34 s (bands at 78 k-points) on 16 vCPUs, summing to 71 s.", "r²SCAN+SOC single point with band energies (10 atoms, 98 k-points, bands at 136 k-points): 41 s on 16 vCPUs (Intel Xeon).", "BoltzTraP2, band interpolation and Boltzmann transport, 3 runs (10 atoms, 11 bands): from 10 s (282 irreducible k-points) to 24 s (216 irreducible k-points) on 4 vCPUs (AMD EPYC), summing to 53 s.", "Together these used 38 vCPU-minutes."]}}